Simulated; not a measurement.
{"formula": "Sc2TeSe", "space_group": "P-6m2", "property": "orbital make-up of the electronic states", "method": {"name": "r²SCAN, with Löwdin's projections of the states", "program": "our DFT code", "known_error": "In our tests on 61 crystals, our DFT code and VASP agreed within 0.05 eV on a centre and 1 point on a share nine times in ten, but another choice of orbitals often changes a share by 10 to 60% of itself, and typically moves a centre by 0.1 eV, or by 0.3 for an early metal's d and 0.7 for a metal's p."}, "notes": ["Our DFT code projects the states on free atoms' orbitals, made orthogonal by Löwdin's method, and our own script averages over energy, so counts and shares are approximate.", "A shell's centre is the mean energy of the middle 80% of its filled states, over all its element's atoms, and its marks are the means around their 10% and 90% points. Its count includes its share of the bonds, so a formally empty shell has one too.", "Energies are from the Fermi level, and states are counted down to −17 eV. A shell may have gaps between its marks, so its centre is a mean and needn't be a level. Weight in a distant band can pull a mark far out, and the centre too.", "Densities of states are of both spins, and are converged to about 5%, except beside narrow peaks and in dips. Those at the Fermi level are averaged over about 0.1 eV, so beside a steep edge they take in its tail.", "The rest of the states lies in shells that aren't named, such as most elements' outer s, or in no orbital, as between the atoms. Most metals' empty p shells aren't projected on, so their neighbours' counts and shares take in part of that weight.", "The d shell of Sc is wide enough to take in part of the neighbours' states, so its weight in the filled states and at the Fermi level can be too high.", "These states are calculated without spin–orbit coupling, which would split Se 4p and Te 5p."], "caution": "The crystal's structure or ground state is in some doubt; see the notes after the results.", "structure": {"cell": {"a": 3.957, "c": 6.813}, "sites": [["Sc", "2g", 0, 0, 0.2673], ["Te", "1c", "1/3", "2/3", 0], ["Se", "1f", "2/3", "1/3", 0.5]], "relaxed_in": "r²SCAN", "starting_structure": "a calculated one from the Open Quantum Materials Database"}, "values": {"filled_shells": {"Sc 3d": {"electrons_per_atom": 2.0, "centre_eV": -2.77, "lower_mark_eV": null, "upper_mark_eV": -0.2}, "Te 5s": {"electrons_per_atom": 1.7, "centre_eV": -12.83, "lower_mark_eV": -13.3, "upper_mark_eV": -12.0}, "Te 5p": {"electrons_per_atom": 4.7, "centre_eV": -4.46, "lower_mark_eV": -6.2, "upper_mark_eV": -3.1}, "Se 4p": {"electrons_per_atom": 4.8, "centre_eV": -5.05, "lower_mark_eV": -6.3, "upper_mark_eV": -4.1}}, "states_at_the_fermi_level_per_eV_per_atom": 0.59, "mean_states_per_eV_per_atom_in_ranges_from_the_fermi_level": {"−1.5 to 0 eV": 0.33, "−0.3 to 0 eV": 0.52, "0 to 0.3 eV": 0.83, "0 to 1.5 eV": 1.18}, "shares_at_the_fermi_level_percent": {"Sc 3d": 86, "Se 4p": 2, "Te 5p": 1, "the rest": 10}, "states_at_the_fermi_level_per_eV_per_atom_of_its_element": {"Sc 3d": 1.01, "Te 5s": 0.005, "Te 5p": 0.035, "Se 4p": 0.043}}, "ground_state": {"method": "r²SCAN", "program": "our DFT code", "energy_above_hull_meV_per_atom": 66, "magnetic_order": "none"}, "notes_on_the_results": {"notes": ["Part of Sc 3d lies far down, among the s bands, which pull its lower mark down to −7.9 eV, so that isn't given as a value.", "Within 1.5 eV of the Fermi level the density of states, per eV and atom and averaged over about 0.1 eV, is highest (2.09) at the upper end of that range. Unaveraged, it is under 0.002, as in a gap or a very light band, from about −1.98 to −1.33 eV.", "The remaining notes are on the crystal's structure and ground state.", "The crystal lies 66 meV per atom above another structure of this formula, one built by analogy with a form of Sc₂CTe, in space group P6_3/mmc."]}, "run_times": {"this_property": ["Our DFT code, r²SCAN single point with density of states (4 atoms, 500 k-points, 3,610-point k-mesh for the density of states): 32 s on 4 vCPUs (AMD EPYC)."]}}